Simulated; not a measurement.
{"formula": "La2MgGa", "space_group": "P4/mmm", "property": "relaxed structure and formation energy", "method": {"name": "r²SCAN", "program": "dft", "known_error": "On alloys and other crystals with few anions or none in our tests, it missed measured formation enthalpies by 0.05 eV per atom and volumes by 1.5% on average. Its competing phases and elements may have used any of our builds. Put on one zero, their energies agreed within 0.13 meV per atom in nine of ten, but about one magnetic run in fifty ended in another state."}, "notes": ["The hull is built from a list of measured and predicted phases of these elements, in the same method. Most of those were relaxed by a learned potential and then loosely by DFT, which in a few left the potential's cell as it was.", "The states at the Fermi level are averaged over about 0.1 eV.", "The formation energy is relative to double hcp La, hcp Mg and α-Ga."], "values": {"formation_energy_eV_per_atom": -0.354, "energy_above_hull_meV_per_atom": 73, "cohesive_energy_eV_per_atom": 3.46, "band_gap_eV": 0.0, "states_at_fermi_level_per_eV_per_atom": 1.11, "unenhanced_sommerfeld_coefficient_mJ_per_K2_per_mol_of_atoms": 2.61, "density_g_per_cm3": 5.37, "volume_Å3_per_atom": 28.73, "magnetic_order": "none", "dimensions_of_bonding": 3, "is_polar": false, "nearest_neighbours_Å": {"La–Ga": 3.34, "La–Mg": 3.34}, "neighbours": {"La": "4 Mg at 3.34 Å, 4 Ga at 3.34 Å and 6 La (4 at 3.83 and 2 at 3.91 Å)", "Mg": "8 La at 3.34 Å", "Ga": "8 La at 3.34 Å"}, "shortest_distances_of_other_pairs_Å": {"Mg–Ga": 3.83, "Mg–Mg": 3.91, "Ga–Ga": 3.91}, "lowest_mixture_of_other_formulas": [{"formula": "La5Ga3", "space_group": "P4/ncc", "share_of_atoms": 0.571, "formation_energy_eV_per_atom": -0.557, "structure_is_from": "the Materials Project"}, {"formula": "LaMg2", "space_group": "Fd-3m", "share_of_atoms": 0.321, "formation_energy_eV_per_atom": -0.15, "structure_is_from": "the Materials Project"}, {"formula": "LaMgGa", "space_group": "P-62m", "share_of_atoms": 0.107, "formation_energy_eV_per_atom": -0.548, "structure_is_from": "the Materials Project"}], "energy_above_that_mixture_meV_per_atom": 71}, "structure": {"cell": {"a": 5.418, "c": 3.915}, "sites": [["La", "2e", 0, 0.5, 0.5], ["Mg", "1a", 0, 0, 0], ["Ga", "1c", 0.5, 0.5, 0]], "relaxed_in": "r²SCAN", "before_relaxation": {"source": "a calculated one from the Alexandria database", "space_group": "P4/mmm", "cell": {"a": 5.429, "c": 3.875}, "sites": [["La", "2e", 0, 0.5, 0.5], ["Mg", "1a", 0, 0, 0], ["Ga", "1c", 0.5, 0.5, 0]]}}, "notes_on_the_results": {"notes": ["DFT reaches this structure both by itself and after a learned potential has taken the relaxation's first steps. No distortion of lower symmetry was looked for, except any that an order of spins or orbitals brings, so the crystal may be unstable against one.", "The crystal lies 73 meV per atom above another structure of this formula, one built by analogy with a form of Ba₂MgGa, in space group Cmcm. That structure has a formation energy of −0.427 eV per atom and 28.0 Å³ per atom, and is listed with 8 atoms in its primitive cell. On its own mesh of k-points, that structure's gap is zero in r²SCAN.", "No lower state came from starting with parallel or opposed spins."]}, "run_times": {"relaxation_and_ground_state": ["The learned potential PET-MAD, first guess at the structure, which DFT may not use (4 atoms): 14 s on 4 vCPUs (Intel Xeon).", "r²SCAN single point, 13 runs: from 6 s (4 atoms, 300 k-points, light settings) to 19 s (4 atoms, 300 k-points, spin-polarised, light settings) on 4 vCPUs (Intel Xeon), summing to 2.5 min.", "r²SCAN relaxation, 3 runs (4 atoms): from 7 s (175 k-points, 3 steps) to 20 s (360 k-points, 10 steps) on 4 vCPUs (Intel Xeon), summing to 35 s.", "r²SCAN relaxation (4 atoms, 1,782 k-points, 4 steps): 17 s on 16 vCPUs (AMD EPYC).", "r²SCAN single point with band energies (4 atoms, 350 k-points, bands at 194 k-points): 17 s on 4 vCPUs (Intel Xeon).", "Together these used 19 vCPU-minutes."]}}